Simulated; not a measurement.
{"formula": "Sr3Ir2O7", "space_group": "P2/c", "property": "refractive index and optical absorption", "method": {"name": "r²SCAN by independent particles, moved to HSE06's gap, without excitons, local fields, phonons or spin–orbit coupling", "program": "The DFT code (and the DFT code for the ground state's spin–orbit coupling)", "known_error": "In our test on PbTe, whose gap spin–orbit coupling nearly closes, this method falsely made it a solar cell of 28% efficiency."}, "notes": ["Spin–orbit coupling, which is left out, may change the gap and this spectrum.", "The onsets share the error of HSE06's gap. In our one test on a magnet of a 4d or 5d metal HSE06's gap was about 2 eV wider than the measured one, and in 44 magnetic insulators of 3d metals it missed by 0.7 eV on average.", "The remaining notes are on the crystal's structure and ground state.", "With spin–orbit coupling a gap in r²SCAN is usually too narrow, so it needn't be nearer the real one than the gap without.", "The magnetic orders were compared without spin–orbit coupling, which is strong on Ir, and can change which is lowest.", "r²SCAN can choose the wrong magnetic order, or give one to a crystal that really has none."], "caution": "Some of these results are doubtful; see the notes after them.", "structure": {"cell": {"a": 10.825, "b": 5.516, "c": 5.496, "beta": 104.43}, "sites": [["Sr", "2e", 0, 0.2436, 0.25], ["Sr", "4g", 0.3744, 0.251, 0.4415], ["Ir", "4g", 0.1947, 0.2517, 0.8459], ["O", "2e", 0, 0.7717, 0.25], ["O", "4g", 0.1886, 0.4418, 0.5357], ["O", "4g", 0.1975, 0.0587, 0.1551], ["O", "4g", 0.388, 0.2555, 0.9416]], "relaxed_in": "r²SCAN", "starting_structure": "a calculated one from the Materials Project"}, "values": {"refractive_index_at_long_wavelengths": 3.62, "electronic_permittivity": 13.6, "refractive_index_at_589_nm": 1.18, "refractive_index_at_589_nm_by_polarisation": {"along c": 0.54, "along b": 0.56, "perpendicular to the bc plane": 2.43}, "birefringence_at_long_wavelengths": 1.44, "birefringence_at_589_nm": 1.89, "abbe_number": null, "onset_of_direct_absorption_at_1_per_μm_eV": 1.44, "onset_above_band_gap_eV": 0.1, "onset_of_direct_absorption_at_10_per_μm_eV": 1.49, "direct_absorption_at_589_nm_per_μm": 55, "efficiency_of_an_ideal_solar_cell_0.5_μm_thick_by_direct_absorption_percent": 30.7}, "ground_state": {"method": "r²SCAN", "program": "The DFT code, and the DFT code for spin–orbit coupling, in r²SCAN's locally collinear form", "energy_above_hull_meV_per_atom": 30, "magnetic_order": "antiferromagnetic"}, "notes_on_the_results": {"notes": ["Spin–orbit coupling takes much of r²SCAN's gap, so this spectrum, which lacks it, may be far from the real one.", "Every transition is moved up by 1.17 eV, which makes the least direct gap 1.35 eV, as in HSE06. That is also its band gap, to within 0.02 eV.", "The transition across r²SCAN's least direct gap is forbidden or nearly so: its Kane energy 2|p|²/m is under 0.01 eV. The first transition at that point whose mean Kane energy is 1 eV or more lies 2.08 eV higher.", "The polarisations' onsets lie close together: their spread, from where one reaches 1 per μm to where all do, is 0.06 eV.", "Up to 8 eV, the mean ε₂, smoothed, has peaks of 57 at 1.6 eV, 7.0 at 3.3 eV, 3.5 at 5.8 eV and 7.1 at 7.6 eV.", "Light of 589 nm lies above the direct gap, so the index there is the real part of a complex one, which we haven't tested and which can change fast with the wavelength. The mean index doesn't rise from 656 nm to 486, where it is 1.59 and 1.02, so it has no Abbe number.", "The mean indices, the absorption, its onsets and the efficiency are from n and k averaged over the three principal polarisations, whose permittivities are the eigenvalues of the complex tensor. The electronic permittivity is the mean of those eigenvalues in the static limit, and so needn't be the mean index squared. At 589 nm the three polarisations have indices of 0.54, 0.56 and 2.43, and coefficients 4πk/λ of 73, 72 and 20 per μm. Where the polarisations differ much, a real film or powder can be far from their mean, depending on its grains' size and orientation. For the first polarisation, ε₁ is negative, and a flat face would reflect 85% of the light, so the coefficient says how fast light dies away inside the crystal, and not how much of a beam is absorbed. For the second polarisation, ε₁ is negative, and a flat face would reflect 84% of the light, so the coefficient says how fast light dies away inside the crystal, and not how much of a beam is absorbed. Strong transitions at lower photon energies push at least one polarisation's ε₁ near or below zero there. Local fields and those transitions' lifetimes would move and weaken that resonance, so the values at this wavelength are only rough.", "Sunlight (AM1.5G) offers 35.0 mA/cm² above the band gap of 1.34 eV, of which a film 500 nm thick on a mirror, with no reflection at its front, absorbs 32.0. With only the radiative loss of a perfect absorber with that gap, a film's efficiency would be 30.7%. That is as uncertain as the absorption near the edge.", "The shift exceeds the gap that it corrects, so the strength of the absorption near the edge is uncertain. Where that absorption is strong, the index is uncertain too, even at long wavelengths. In a magnet one shift for all transitions is crude, and those within an ion's own shell, which colour many such crystals, are missing. If p, d or f levels of Ir form a band edge, spin–orbit coupling mixes them, which can brighten a weak or forbidden transition, though not one that parity forbids.", "HSE06 can hold up moments and open a false gap in a compound of a 4d or 5d metal that is really a metal, as many ruthenates and molybdates are.", "The remaining notes are on the crystal's structure and ground state.", "The crystal's relaxation began in space group Ccce with 24 atoms in the primitive cell, and didn't keep that symmetry.", "Without a U, the gap in r²SCAN of a compound with moments on an open d shell can be several times too narrow.", "Spin–orbit coupling takes the ground state's largest spin moment from 0.35 to 0.16 μB.", "The two runs' gaps are none with the coupling and 0.15 eV without it, where one under 0.05 eV counts as none. The run with the coupling was started afresh, and also from larger moments. The starts ended within 0.1 meV per atom of each other, and the first is given. With the coupling, single spins ended up to 16° from their starting order and axis, so its changes include that.", "With spin–orbit coupling, Ir's spin density can point many ways within each atom, and r²SCAN has no unique form for that. The run with it takes the locally collinear form, which follows the spin's direction at each point. The gap and Ir's spin can depend strongly on that choice, and on the code. The projected form, which is the DFT code's default and takes only the spin along one axis, tends to give narrower gaps, and the multicollinear form wider ones. None is known to be the most accurate."]}, "run_times": {"this_property": ["HSE06 single point with band energies (48 atoms, 12 k-points, bands at 10 k-points, spin-polarised): 1.9 min on 32 vCPUs (AMD EPYC).", "r²SCAN single point with independent-particle optics, 2 runs (48 atoms, 160 k-points, spin-polarised): 6.3 min (1 k-point for the optics, 155 empty bands) and 3.1 h (238 empty bands) on 16 vCPUs (AMD EPYC).", "Together these used 53 vCPU-hours."]}}